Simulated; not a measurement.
{"material": "amorphous La₅₈Hf₄₂ oxynitride with 30% N", "nominal_atomic_percent": {"Hf": 16.89, "La": 23.32, "N": 17.94, "O": 41.85}, "how_its_cells_were_made": "The learned potential PET-MAD-S 1.6 cooled 6 melts of about 100 atoms (starting temperature 4400 to 4500 K) at 98 to 99 K/ps, with its pressure corrected to DFT's, to 45% of their starting temperature, and then to 300 K in a few ps. VASP, in r²SCAN+rVV10 without spin, then relaxed each glass's atoms and volume at 0 K. Springs kept the hot anions from pairing. So fast a quench leaves more disorder than a real glass has, and the composition may really crystallise or unmix.", "cell": "Number 1 of 6. One cell's values scatter about the glass's.", "atoms_in_the_cell": {"Hf": 17, "La": 24, "N": 18, "O": 43}, "structure": {"method": "A learned potential's quench, last relaxed in r²SCAN+rVV10 by our DFT code.", "cubic_cell_side_angstrom": 11.736, "positions_angstrom": {"Hf": [[8.91, 10.47, 2.77], [3.2, 4.08, 1.45], [0.59, 0.42, 9.27], [7.08, 7.17, 9.67], [4.7, 11.46, 5.51], [5.82, 9.28, 2.71], [9.3, 0.04, 8.88], [8.45, 5.98, 6.78], [1.38, 6.7, 1.53], [10.18, 6.25, 10.2], [6.55, 2.37, 7.06], [10.49, 8.96, 7.54], [2.89, 10.52, 0.18], [2.61, 0.84, 3.34], [10.45, 1.36, 3.39], [10.58, 4.78, 1.34], [8.33, 7.67, 1.37]], "La": [[8.52, 4.13, 3.97], [11.34, 9.08, 10.99], [6.38, 10.36, 11.26], [1.03, 6.26, 7.54], [4.49, 7.23, 0.16], [10.68, 3.04, 6.82], [8.76, 3.44, 9.37], [2.77, 2.4, 7.56], [4.63, 5.49, 7.65], [5.92, 1.62, 2.88], [5.08, 1.93, 10.6], [0.38, 10.16, 2.49], [6.99, 8.67, 6.01], [10.75, 7.14, 4.28], [0.52, 1.55, 0.67], [8.66, 1.26, 0.47], [1.76, 4.34, 4.31], [8.46, 0.15, 5.63], [5.33, 5.8, 3.79], [7.06, 4.69, 0.65], [3.81, 9.66, 8.29], [2.65, 8.24, 4.92], [0.92, 11.33, 5.9], [1.32, 4.5, 10.42]], "N": [[8.18, 1.46, 7.91], [9.33, 7.79, 6.36], [10.41, 11.04, 4.19], [10.12, 2.82, 1.89], [4.98, 2.72, 8.27], [9.63, 2.2, 5.0], [7.47, 9.68, 1.49], [6.18, 1.23, 5.41], [2.43, 0.24, 1.39], [11.55, 6.36, 0.06], [6.52, 3.89, 2.77], [6.26, 7.23, 1.81], [8.61, 7.6, 11.06], [9.04, 5.82, 2.21], [1.31, 3.68, 0.91], [0.76, 1.49, 3.49], [11.18, 7.7, 9.05], [3.09, 5.83, 2.57]], "O": [[10.4, 1.38, 10.14], [1.99, 10.6, 3.94], [3.87, 4.99, 5.58], [0.32, 9.03, 6.33], [3.12, 1.02, 5.46], [5.56, 8.51, 9.97], [6.61, 7.05, 7.69], [1.79, 8.71, 0.53], [7.54, 4.08, 6.99], [8.3, 11.3, 10.46], [8.91, 10.34, 7.44], [7.26, 2.83, 10.88], [1.08, 3.57, 6.38], [4.82, 11.12, 3.56], [6.24, 0.78, 0.61], [2.67, 5.93, 11.69], [4.52, 9.52, 1.13], [1.11, 11.01, 10.9], [0.14, 5.53, 2.8], [1.52, 2.12, 9.81], [7.43, 9.99, 4.15], [11.2, 0.8, 7.54], [10.37, 11.49, 1.38], [3.19, 10.1, 6.17], [4.66, 3.72, 0.18], [8.26, 0.71, 2.84], [5.97, 5.85, 10.48], [7.27, 6.16, 5.15], [1.07, 6.4, 5.33], [5.09, 8.25, 4.37], [3.51, 2.7, 2.94], [9.92, 8.68, 2.34], [11.07, 4.75, 8.97], [5.65, 10.4, 7.0], [8.55, 5.83, 8.89], [4.13, 11.14, 10.46], [3.14, 7.49, 7.48], [10.96, 10.45, 9.12], [2.63, 4.75, 8.5], [2.08, 11.69, 8.08], [9.43, 4.56, 11.32], [9.98, 5.13, 5.75], [0.99, 8.03, 3.09]]}}, "density": {"method": "The volume that VASP's r²SCAN+rVV10 gave after the learned potential's quench.", "known_error": "It was 4% from the measured density (root mean square) in 45 oxide glasses and dense films.", "g_per_cm3": 7.51}, "thermal_conductivity": {"method": "Calculated by the harmonic theory of Allen and Feldman, in r²SCAN+rVV10 without spin, by our plane-wave PAW DFT code. That relaxed the cell's atoms again at its volume, to 0.003 eV/Å, and found its force constants by perturbation theory, at 500 eV and Γ. They were interpolated to 4×4×4 wavevectors, with the long-ranged forces of the Born charges. A mode's diffusivity sums its couplings to the others by the heat flux, and we gave that sum's delta function a Gaussian's standard deviation of 0.85 meV, which is four spacings of the lower half of the modes. The modes have Bose–Einstein statistics, and the structure is frozen at every temperature. Anharmonicity, the long free paths of sound waves, any electrons' heat and a film's interfaces are left out.", "known_error": "It usually reads low, and it failed its check on films. For about 55 bulk oxide glasses at room temperature, it gave a median 0.8 of the measured value, and 0.65 to 1.1 for eight in ten. About a quarter of those were measured as diffusivities, which we multiplied by our own heat capacities. For 19 oxide and nitride films the median was 0.8 too, but that range was 0.5 to 1.6, and it predicted the changes between one laboratory's films no better than assuming none. In–Zn and In–Ga–Zn oxides read 0.45 to 0.75, and no oxide of Hf or Zr could be checked. Other temperatures are nearly unchecked, and the cold values can be much lower still, as Si₃N₄'s was at 100 K.", "cautions": ["Some of these results are doubtful; see the notes after them."], "at_300_k_w_per_m_k": 0.738, "along_x_y_and_z_at_300_k_w_per_m_k": [0.753, 0.74, 0.721], "by_temperature_w_per_m_k": {"100 K": 0.421, "150 K": 0.549, "200 K": 0.637, "250 K": 0.697, "300 K": 0.738, "400 K": 0.787, "500 K": 0.814, "600 K": 0.829}, "notes_on_the_results": {"cautions": ["In this cell, some interpolated modes away from Γ are imaginary, and are left out."]}}, "dielectric_response": {"method": "Perturbation theory in r²SCAN+rVV10 by our DFT code, on a shifted 2×2×2 mesh, with the ions' part from the harmonic modes at Γ. One soft mode can dominate that part in a cell.", "known_error": "These weren't themselves checked against measurements. In 356 oxide cells both constants were a median 2% above those of a method in VASP, whose static constant erred by about 25% against measured oxides. That one was 1.6 to 1.8 times too high for five of nine films with much La or Zr, and only 0.4 to 0.6 of the four highest measured constants, those of Nb₂O₅, SrTa₂O₆, LaLuO₃ and a bismuth borate.", "electronic_dielectric_constant": 5.1, "static_dielectric_constant": 27.8, "mean_born_charges_e": {"Hf": 4.46, "La": 4.12, "N": -3.26, "O": -2.7}}, "run_times": ["r²SCAN+rVV10 relaxation, perturbation theory with a field and Allen–Feldman sums in our DFT code (102 atoms): 973 s on 16 vCPUs (AMD EPYC)."]}